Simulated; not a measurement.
{"formula": "TaRu7", "space_group": "P-6m2", "property": "core-level shift in X-ray photoemission", "of": {"line": "Ta 4f", "reference": "tantalum, in space group 229"}, "method": {"name": "r²SCAN without spin–orbit coupling, with a core electron lifted to the Fermi level on one atom in a supercell of 48 atoms, and the valence electrons relaxed (ΔSCF). Our own script subtracts the reference crystal's result", "program": "VASP 6.6.1", "known_error": "In our tests on 43 lines of metals it missed the measured shifts by 0.3 eV on average, and Pd's and Pt's in intermetallics were about 0.6 too high."}, "notes": ["A positive shift is a higher binding energy than the reference's. The initial-state part is from the level's depth in the ground state, and the screening part is positive where the hole is screened less well than in the reference. Satellites, vibrations and surfaces are left out.", "The level's depth is from the crystal's own cell, and the screening part from two runs of the supercell with the same settings, with the hole and without. There the hole's atom is a species of its own, and the others may have softer PAW files.", "The reference was calculated at its measured structure."], "structure": {"cell": {"a": 5.467, "c": 4.331}, "sites": [["Ta", "1a", 0, 0, 0], ["Ru", "1d", "1/3", "2/3", 0.5], ["Ru", "3j", 0.4965, 0.5035, 0], ["Ru", "3k", 0.8284, 0.1716, 0.5]], "relaxed_in": "r²SCAN", "starting_structure": "an ordered model of a disordered alloy, made by putting other elements into a structure from the Materials Project or the Crystallography Open Database and relaxing it with the learned potential PET-OMat"}, "values": {"binding_energy_from_the_fermi_level_eV": 22.19, "binding_energy_shift_eV": 0.59, "initial_state_part_eV": 0.43, "screening_part_eV": 0.16, "counted_from": "the Fermi level", "reference_counted_from": "the Fermi level"}, "ground_state": {"method": "r²SCAN", "program": "our DFT code", "energy_above_hull_meV_per_atom": 39, "magnetic_order": "none"}, "run_times": {"this_property": ["VASP, r²SCAN ground state with its core levels, 2 runs: 19 s (1 atom, 23×23×23 k-mesh) and 1.7 min (8 atoms, 972 k-points) on 16 vCPUs (AMD EPYC).", "VASP, r²SCAN ΔSCF core-level binding energy from a ground state and a core-hole run, 2 runs (4×4×4 k-mesh): 5.0 min (27 atoms) and 12 min (48 atoms) on 16 vCPUs.", "Together these used 5.1 vCPU-hours.", "Its runs, timed or not, include those on its reference."]}}